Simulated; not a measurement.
{"formula": "ZnInGaO4", "space_group": "R3m", "property": "a dopant's or impurity's charge states, levels and formation energy", "of": {"defect": "Pb on Ga's site"}, "series": ["Guests on Ga's site in ZnInGaO4 (R3m)", "Pb on Ga's site in different crystals"], "results": {"r²SCAN": {"method": {"name": "r²SCAN supercell at one k-point, searched from several starting structures in PBEsol, corrected for its size, and set against HSE06's band edges, with the energies of the states that are stable or nearly so from a larger supercell of 175 atoms", "program": "VASP 6.6.1 for the supercells and the alignment of the band edges, and our DFT code for the host's permittivities, gap in HSE06 and competing phases, with our own scripts for the search, the relaxations and the size correction", "known_error": "As it's run here, 16 levels of single donors were 0.12 eV from measured ones on average, or 39% of their mean depth. It gave no value for 4 more, which may be the harder ones. The tests of the method as it's run here weren't blind: the calculation, and our rules for which values count, were refined after results on those cases had been seen, though nothing was fitted to them. With earlier builds and no larger supercell, a blind test missed our pass mark on 20 donors, whose depths were 0.15 eV from measured ones on average (75% of the mean depth). Formation energies were checked only for 8 interstitial 3d metals in Si, and were 0.43 eV (16%) from measured ones on average, and mostly too low.", "formation_energies": "They are VASP's, all lowered by 0.12 eV, which is our DFT code's difference from it on single points at a charge of +1, each with its own elements. That is because VASP's PAW files here are lighter."}, "values": {"host_band_gap_in_HSE06_eV": 3.03, "stable_charges": [1, 0], "further_charges_may_be_stable": true, "transition_levels": [{"charges": "+1/0", "above_valence_band_eV": null, "below_conduction_band_eV": null}], "formation_energy_with_fermi_level_at_valence_band_top_eV": {"+1": -0.63, "0": null, "-1": 4.51}, "formation_energy_with_fermi_level_in_mid_gap_eV": 0.89, "growth_for_these_energies": {"favours_the_defect": "most", "chemical_potentials_from_elements_at_0_K_eV": {"Pb": -1.39, "Ga": -3.76}, "in_equilibrium_with": ["the phases into which the crystal would decompose, in its place", "O₂ gas at 1000 K and 1 bar", "solid PbO from the Materials Project", "solid ZnO from the Materials Project", "solid ZnGa₂O₄ from the Materials Project"]}, "unpaired_electrons": {"+1": 0, "0": 1}}, "bader_charges": {"method": "Bader's partition of r²SCAN's density in our DFT code, on VASP's structures and spins, in units of e. They are usually much smaller than formal charges.", "by_the_cell's_charge": {"+1": {"guest": 2.12, "atom_that_it_replaces": 1.99, "nearest_neighbours": [{"element": "O", "count": 5, "mean_charge": -1.24, "in_the_perfect_crystal": -1.33}]}}}, "second_code": {"method": "Our DFT code repeated the stable states in r²SCAN as single points on VASP's structures and spins, with its own PAW files and its own energies of the elements. It then searched each for a lower electronic state, with the spin free and the atoms held. The structures, the band edges, any change in a larger supercell and any hydrogen-like estimate are taken from the first calculation, so those aren't checked. For a localised carrier only the closed shell at its structure was repeated, since its energy is taken from that.", "formation_energy_from_the_elements_in_mid_gap": {"VASP_eV": 3.38, "dft_eV": 3.25, "difference_as_percent": -3.7}, "search_by_charge": {"+1": "It found no state more than 0.05 eV lower."}}}, "HSE06": {"method": {"name": "HSE06 supercell at one k-point, with the atoms relaxed from where r²SCAN left them after a search in PBEsol, and corrected for its size, with r²SCAN's changes of energy in a larger supercell of 175 atoms", "program": "Our DFT code, after the semilocal runs in VASP 6.6.1, with our own scripts for the search, the relaxations and the size correction", "known_error": "As it's run here, 19 levels of single donors were 0.10 eV from measured ones on average, or 32% of their mean depth. It gave no value for 1 more, which may be the harder ones. The tests of the method as it's run here weren't blind: the calculation, and our rules for which values count, were refined after results on those cases had been seen, though nothing was fitted to them. With an earlier build of VASP, no larger supercell and the atoms held, a blind test missed our pass mark on 20 donors, whose depths were 0.13 eV from measured ones on average (59% of the mean depth)."}, "values": {"host_band_gap_eV": 3.06, "stable_charges": [1, 0, -1], "further_charges_may_be_stable": true, "transition_levels": [{"charges": "+1/0", "above_valence_band_eV": 2.61, "below_conduction_band_eV": 0.44}, {"charges": "0/-1", "above_valence_band_eV": 2.75, "below_conduction_band_eV": 0.31}], "capture_of_a_carrier": {"charge_before": 0, "captures": "hole", "zero_phonon_line_eV": 2.61, "relaxation_energy_eV": 0.92, "mean_phonon_energy_meV": 70, "huang_rhys_factor": 13.2, "classical_barrier_to_nonradiative_capture_eV": 0.77, "emission_peak_if_radiative_eV": 1.69, "emission_width_at_300_K_eV": 0.64}}}, "DD-RSH-CAM": {"method": {"name": "DD-RSH-CAM supercell at one k-point, with the atoms relaxed from where r²SCAN left them after a search in PBEsol, and corrected for its size, with r²SCAN's changes of energy in a larger supercell of 175 atoms", "program": "Our DFT code, after the semilocal runs in VASP 6.6.1, with our own scripts for the search, the relaxations and the size correction", "known_error": "As it's run here, 20 levels of single donors were 0.15 eV from measured ones on average, or 50% of their mean depth, and mostly too deep. The tests of the method as it's run here weren't blind: the calculation, and our rules for which values count, were refined after results on those cases had been seen, though nothing was fitted to them. With an earlier build of VASP, no larger supercell and the atoms held, a blind test missed our pass mark on 17 donors, whose depths were 0.19 eV from measured ones on average (79% of the mean depth)."}, "values": {"host_band_gap_eV": 4.49, "stable_charges": [1, 0, -1], "further_charges_may_be_stable": true, "transition_levels": [{"charges": "+1/0", "above_valence_band_eV": 3.77, "below_conduction_band_eV": 0.72}, {"charges": "0/-1", "above_valence_band_eV": 3.91, "below_conduction_band_eV": 0.58}], "capture_of_a_carrier": {"charge_before": 0, "captures": "hole", "zero_phonon_line_eV": 3.77, "relaxation_energy_eV": 1.0, "mean_phonon_energy_meV": 73, "huang_rhys_factor": 13.8, "classical_barrier_to_nonradiative_capture_eV": 1.91, "emission_peak_if_radiative_eV": 2.77, "emission_width_at_300_K_eV": 0.67}}}}, "agreement": "The functionals r²SCAN, HSE06 and DD-RSH-CAM agree that this defect can turn positive (a donor level), but not on whether it can also turn negative (an acceptor level): in r²SCAN it is stable at a charge of +1 and 0; in HSE06 and DD-RSH-CAM at +1, 0 and −1. A level counts here however deep it is, and needn't dope the crystal. Further charges may be stable in each. Of the levels that can be compared, (0/−1) differs most: HSE06 and DD-RSH-CAM put it 90% and 87% of the way up their gaps, and differ by 3% of the gap. Levels that aren't settled in r²SCAN are left out of this comparison, and may differ more. These results aren't independent: the hybrids start from r²SCAN's structures and spins, or from each other's, and try no other charge, and r²SCAN takes HSE06's band edges.", "formation_energy_from_the_elements_in_mid_gap": {"about": "The guest comes from its element at 0 K, and any atom that it replaces returns to its own, so no compound limits their chemical potentials. The Fermi level is in the middle of HSE06's gap, and each method has its own lowest charge there. The elements have r²SCAN's structures and magnetic orders in each method, but for weak moments and moves worth under 0.05 eV, and any change that r²SCAN found in a larger supercell is added in each. Unless it's noted otherwise, the r²SCAN and rev-vdW-DF2 values are VASP's, shifted by our DFT code's difference from it on single points in r²SCAN. The HSE06 value comes from the same code and supercells as its levels, with no dispersion forces. The rev-vdW-DF2 value comes from single points in VASP on r²SCAN's structures and spins, at each charge within 0.5 eV of the lowest in r²SCAN. HSE06's and rev-vdW-DF2's formation energies haven't been checked against measurements.", "r²SCAN": {"program": "VASP, shifted towards our DFT code", "charge": 1, "energy_eV": 3.25}, "HSE06": {"program": "our DFT code", "charge": 1, "energy_eV": 3.45, "by_charge_with_fermi_level_at_valence_band_top_eV": {"+1": 1.93, "0": 4.54, "−1": 7.29}}, "rev-vdW-DF2": {"program": "VASP, shifted towards our DFT code", "charge": 1, "energy_eV": 3.25}, "agreement": {"on_the_sign": "they agree", "spread_eV": 0.2, "spread_as_percent_of_the_mean_size": 6}}, "explaining_quantities": {"about": "These are for the first supercell, and the charges that came out stable, except those whose energy is only an estimate. Each functional relaxes from the last one's structure, and stops once it's predicted to gain under 8 meV more (16 in r²SCAN, after its first step), so distances may be a few hundredths of an Å off its own minimum, or still the last one's. One k-point can split bonds that should be equal, by as much as 6% for a soft centre in a narrow gap, and so a splitting of that size doesn't show a real distortion. A guest's move off its site may be false too. Orbitals are Kohn–Sham ones at the supercell's one k-point, which misses the band edges, and count from that functional's own valence-band top with no correction for the cell's charge, so they aren't transition levels. The nearest atoms needn't all be bonded.", "host_band_edges_on_r²SCAN's_structure_with_the_mean_potentials_aligned": {"r²SCAN": {"valence_band_top_eV": 0.0, "conduction_band_bottom_eV": 1.76}, "HSE06": {"valence_band_top_eV": -0.96, "conduction_band_bottom_eV": 2.07}}, "host_static_permittivity_in_r²SCAN_principal_values": [9.4, 9.4, 13.0], "r²SCAN": {"moments_and_shares": "within VASP's atomic spheres", "nearest_atoms_of_the_replaced_atom_Å": {"O": [1.91, 1.91, 1.91, 1.95, 1.97]}, "by_charge": {"+1": {"no_atom_moved_in_this_functional": true, "nearest_atoms_Å": {"O": [2.08, 2.08, 2.08, 2.09, 2.11]}, "guest_off_its_site_Å": 0.03, "largest_move_of_a_host_atom_Å": 0.17, "the_cell's_moment_μB": 0, "highest_filled_orbital": {"eV": -0.18, "percent_on_the_guest": 0}, "lowest_empty_orbital": {"eV": 1.93, "percent_on_the_guest": 22}}, "0": {"is_settled": false, "nearest_atoms_Å": {"O": [2.16, 2.17, 2.17, 2.18, 2.22]}, "guest_off_its_site_Å": 0.06, "largest_move_of_a_host_atom_Å": 0.31, "percent_of_the_trapped_carrier_on_the_guest": 27}}}, "HSE06": {"moments_and_shares": "Hirshfeld's and Voronoi's, in our DFT code", "nearest_atoms_of_the_replaced_atom_Å": {"O": [1.91, 1.91, 1.91, 1.95, 1.97]}, "by_charge": {"+1": {"nearest_atoms_Å": {"O": [2.06, 2.07, 2.07, 2.07, 2.08]}, "guest_off_its_site_Å": 0.03, "largest_move_of_a_host_atom_Å": 0.16, "the_cell's_moment_μB": 0, "highest_filled_orbital": {"eV": -0.16, "percent_on_the_guest": 0}, "lowest_empty_orbital": {"eV": 3.37, "percent_on_the_guest": 17}}, "0": {"nearest_atoms_Å": {"O": [2.15, 2.15, 2.15, 2.17, 2.2]}, "guest_off_its_site_Å": 0.06, "largest_move_of_a_host_atom_Å": 0.29, "the_cell's_moment_μB": 1, "moment_on_the_guest_μB": 0.25, "highest_filled_orbital": {"eV": 2.14, "percent_on_the_guest": 26}, "lowest_empty_orbital": {"eV": 3.29, "percent_on_the_guest": 20}}, "-1": {"nearest_atoms_Å": {"O": [2.25, 2.25, 2.25, 2.28, 2.4]}, "guest_off_its_site_Å": 0.13, "largest_move_of_a_host_atom_Å": 0.56, "the_cell's_moment_μB": 0, "highest_filled_orbital": {"eV": 1.94, "percent_on_the_guest": 25}, "lowest_empty_orbital": {"eV": 4.43, "percent_on_the_guest": 3}}}}, "DD-RSH-CAM": {"moments_and_shares": "Hirshfeld's and Voronoi's, in our DFT code", "nearest_atoms_of_the_replaced_atom_Å": {"O": [1.91, 1.91, 1.91, 1.95, 1.96]}, "by_charge": {"+1": {"nearest_atoms_Å": {"O": [2.05, 2.06, 2.06, 2.06, 2.07]}, "guest_off_its_site_Å": 0.02, "largest_move_of_a_host_atom_Å": 0.15, "the_cell's_moment_μB": 0, "highest_filled_orbital": {"eV": -0.12, "percent_on_the_guest": 0}, "lowest_empty_orbital": {"eV": 4.92, "percent_on_the_guest": 15}}, "0": {"nearest_atoms_Å": {"O": [2.14, 2.15, 2.15, 2.15, 2.19]}, "guest_off_its_site_Å": 0.04, "largest_move_of_a_host_atom_Å": 0.28, "the_cell's_moment_μB": 1, "moment_on_the_guest_μB": 0.25, "highest_filled_orbital": {"eV": 2.77, "percent_on_the_guest": 29}, "lowest_empty_orbital": {"eV": 4.86, "percent_on_the_guest": 18}}, "-1": {"nearest_atoms_Å": {"O": [2.25, 2.25, 2.25, 2.27, 2.39]}, "guest_off_its_site_Å": 0.11, "largest_move_of_a_host_atom_Å": 0.54, "the_cell's_moment_μB": 0, "highest_filled_orbital": {"eV": 2.56, "percent_on_the_guest": 28}, "lowest_empty_orbital": {"eV": 5.92, "percent_on_the_guest": 3}}}}}, "structure": {"host": {"relaxed_in": "r²SCAN", "relaxed_by": "our DFT code", "cell": {"a": 3.311, "c": 25.765}, "sites": [["Zn", "3a", 0, 0, 0], ["In", "3a", 0, 0, 0.2157], ["Ga", "3a", 0, 0, 0.4317], ["O", "3a", 0, 0, 0.0977], ["O", "3a", 0, 0, 0.3553], ["O", "3a", 0, 0, 0.5074], ["O", "3a", 0, 0, 0.9235]], "starting_structure": "a calculated one from the Materials Project"}, "defect_in_r²SCAN": {"supercell_vectors_Å": [[-4.966, -8.601, 0.0], [4.966, -8.601, 0.0], [-1.655, -4.779, 8.588]], "the_16_nearest_atoms_from_the_guest_by_charge_Å": {"+1": [["O", -1.8, 1.04, -0.03], ["O", 0.0, -2.08, 0.0], ["O", 1.8, 1.04, -0.01], ["O", -0.01, 0.01, 2.09], ["O", 0.0, 0.0, -2.11], ["Zn", 1.73, 0.99, -2.53], ["Zn", 0.01, -2.0, -2.54], ["Zn", -1.74, 1.0, -2.55], ["Ga", -1.7, -2.91, 0.04], ["Ga", 1.67, 2.93, 0.04], ["Ga", 1.7, -2.91, 0.04], ["Ga", -1.67, 2.93, 0.03], ["Ga", -3.37, -0.02, 0.03], ["Ga", 3.37, -0.02, 0.04], ["In", -0.01, -1.94, 3.12], ["In", 1.67, 0.98, 3.12]], "0, not settled": [["O", -1.88, 1.08, 0.01], ["O", 0.0, -2.17, 0.02], ["O", 1.88, 1.08, 0.02], ["O", -0.01, 0.0, 2.18], ["O", -0.01, 0.0, -2.22], ["Zn", 1.73, 0.99, -2.5], ["Zn", 0.0, -2.0, -2.5], ["Zn", -1.74, 1.0, -2.5], ["Ga", 3.37, -0.02, 0.07], ["Ga", 1.69, -2.91, 0.07], ["Ga", 1.67, 2.93, 0.08], ["Ga", -1.68, 2.92, 0.06], ["Ga", -1.7, -2.91, 0.08], ["Ga", -3.37, -0.01, 0.06], ["In", 1.67, 0.96, 3.15], ["In", 0.0, -1.93, 3.15]]}}}, "notes": {"on all the methods": ["Charges from +1 to −1 were calculated, in a supercell of 63 atoms whose images lie 9.9 Å apart. There, at one mean-value k-point, away from Γ, VASP relaxed 32 defect structures with PBEsol, and then, with r²SCAN, the best at each charge that the defect held. A relaxation stops, often at its first step in the second functional, once it is predicted to gain under 4 meV more in the first or 8 meV in the second (16 after its first step), and that gain is counted. One that runs out of steps may have up to 50 meV left. The size correction (after Kumagai and Oba) uses a static permittivity of 9.4 to 13.0 by axis. Of the structures in PBEsol, 20 began from random distortions, at charges of +1, 0 and −1. Where PBEsol left other forms near the best there, the lowest few were relaxed in r²SCAN too. That stage found no clearly lower state that is counted.", "Spin–orbit coupling is left out, and could move a level in the 6p shell of Pb by half an eV or more, though hardly one in its 6s shell.", "Only the nearest neighbours are listed, so longer bonds may be left out.", "Every value leaves out spin–orbit coupling, which in r²SCAN narrows the host's gap by 0.02 eV (1%).", "The host was relaxed with its symmetry kept. On a coarser k-mesh that both codes took, VASP's gap with the supercell's PAW files differs from our DFT code's in HSE06 by −0.051 eV (−1.7%), and in DD-RSH-CAM by −0.065 eV (−1.5%). The conduction-band bottom is set by our DFT code's gap, so depths below it from VASP's cells would change by as much against VASP's own.", "DD-RSH-CAM's share of exact exchange comes from the electronic permittivity in r²SCAN, and wasn't made self-consistent. Fitted to the screening in the random-phase approximation on r²SCAN's bands, its inverse range is 1.45 Å⁻¹.", "The search can still miss a lower structure. In 91 settled defects of a random sample, twelve further random starting structures at each charge that they held lowered the least energy at some Fermi level by over 0.1 eV in 11, in r²SCAN's first supercell. The median of those falls was 0.4 eV (17% of the gap), and the largest 1.9 eV. Counting unstable charges too, 27 of 424 states fell by over 0.1 eV. This record's values include no such further random structures.", "To scale any error here, 0.1 eV is 3.3% of this crystal's gap in HSE06. The tests and other runs of ours that the methods' notes cite mostly used earlier builds of the programs."], "on r²SCAN": ["Aligned by the mean electrostatic potential, HSE06's valence-band top lies 0.96 eV below r²SCAN's, and its conduction-band bottom 0.32 eV above r²SCAN's, whose gap is 1.76 eV with the supercell's settings. Unless it is said below, a deep level stays put while those edges move, so its depth changes by that edge's shift.", "With r²SCAN, VASP also relaxed the states that are stable or nearly so in a larger supercell, of 175 atoms whose images lie 12.8 Å apart, and corrected them likewise. That changed their energies by −0.09 eV at +1, −0.13 eV at 0 with the electron trapped and −0.22 eV at −1. The results include those changes, while the structures and the relaxation that follows a capture are the first cell's. Any other charge takes the change of the nearest one that was repeated without a trapped carrier. Counting from the valence-band top, the first cell alone gave (+1/0) at 2.13 eV. Not all of that is settled.", "It isn't known whether the defect can turn negative.", "At a charge of +1, it has 5 O at 2.08 to 2.11 Å, where Ga had 5 O at 1.91 to 1.97 Å. At a charge of 0 the defect has the localised electron. 27% of its orbital is on one Pb, with 52% in all on five O nearby. The Pb's 5 bonds to O, of 2.08 to 2.11 Å, lengthen by between 0.09 and 0.12 Å.", "These energies put the crystal 22 meV per atom above its competing phases of other formulas, which is within the functional's error, so it is taken as level with them, which narrows the chemical potentials' range or fixes them.", "The following capture's numbers are only for information, and aren't settled, since the energy of one of its two charges isn't. At a charge of 0 the defect can capture a hole from the valence-band top, which frees 2.09 eV. The atoms then move, by 1.3 amu^½ Å in mass-weighted distance, and give 0.83 eV to phonons, so the emission peaks at 1.26 eV. Of that relaxation, 0.29 eV is the correction for the cell's size, mostly for the ions' polarisation beyond it. The motion and its forces are only those within the cell. By the forces that set off that motion, the phonons' mean energy is 66 meV, and so the Huang–Rhys factor is 13. That makes the band 0.55 eV wide at half its height in the cold, and 0.60 eV at 300 K. The two states' parabolas cross 0.47 eV up, which is the classical barrier to capture without light. Any error in HSE06's gap passes into these energies.", "At a charge of 0 the electron is loosely trapped. In our tests such ones came out up to 1.1 eV deeper than in HSE06, so that charge's energy and levels aren't settled.", "These numbers aren't settled, and are only for information. With the Fermi level at the valence-band top, the formation energy came out at 1.46 eV at a charge of 0. A localised carrier's energy is from an orbital of the distorted cell without it, and moves with its band edge from r²SCAN to HSE06. Counted from the valence-band top, the runs put the level (+1/0) at 2.09 eV.", "O₂ is taken as no richer than at 1000 K and 1 bar, and all else is at 0 K. With the Fermi level less than 0.63 eV above the valence-band top its energy is below zero, so it would form until it had pushed the Fermi level back.", "HSE06 often makes so wide a gap too narrow, by a few tenths of an eV or, in the widest, by over 2 eV, so levels may lie further from one edge or both than is given, and one just inside the true gap may be missed. The edges' error also passes into the formation energies of charged states, and of those with a shallow or localised carrier.", "The chemical potentials rest on energies at 0 K in r²SCAN, by our DFT code, of the elements, the host and any competing phases, each relaxed within its symmetry and searched for lower magnetic states in small cells. Those phases were picked from lists of known and predicted crystals by earlier calculations and learned potentials' estimates, so one may have been missed. Unmeasured cells that seem to be only the host with a little of the guest weren't counted."], "on HSE06": ["Our DFT code then relaxed the perfect cell and four of the defect's structures in HSE06, on the same lattice. The perfect cell's atoms moved by up to 0.01 Å, which gained 0.02 eV, and the defect's structures were given the same moves beforehand. The valence-band top and the gap of 3.06 eV are HSE06's by our DFT code for the crystal's own cell, whose atoms were relaxed likewise, but on a k-mesh and with its symmetry kept. That widened the gap by 0.03 eV.", "At each structure's end our DFT code searched for a lower electronic state, with the net spin free. The atoms were held in that search, so it can miss a state that is lower only once they have moved. For the states that count it found none more than 0.03 eV lower.", "With r²SCAN, VASP also relaxed the states that are stable or nearly so in a larger supercell, of 175 atoms whose images lie 12.8 Å apart, and corrected them likewise. That changed their energies by −0.09 eV at +1, −0.13 eV at 0 and −0.22 eV at −1. HSE06 wasn't run in that cell, and its energies at those charges are given the same changes. Any other charge takes the change of the nearest one that was repeated without a trapped carrier. Where its own electron is spread and not trapped, that state takes the change of the one without it.", "As the Fermi level rises through the gap, the defect's charge goes from +1 to 0, then −1. (+1/0) lies 2.61 eV above the valence-band top and 0.44 eV below the conduction-band bottom. (0/−1) lies 2.75 eV above the valence-band top and 0.31 eV below the conduction-band bottom.", "Counting from the valence-band top, the study from r²SCAN's energies, in HSE06's gap of 3.03 eV on r²SCAN's structure, has (+1/0) at 2.09 eV. That study's energy at a charge of 0 isn't plain r²SCAN's, whose self-interaction tends to spread a carrier. The trapped electron's energy is taken from its orbital, as calculated in the same structure without that carrier. Not all of that study's levels are settled.", "At a charge of +1, it has 5 O at 2.07 Å, where Ga had 5 O at 1.91 to 1.97 Å. At a charge of 0, with one unpaired electron and 52% of the atoms' spin on one Pb and two O, it has 5 O at 2.15 to 2.20 Å, where Ga had 5 O at 1.91 to 1.97 Å. At a charge of −1, it has 5 O at 2.25 to 2.40 Å, where Ga had 5 O at 1.91 to 1.97 Å.", "The defect's own relaxation in HSE06 gained 0.03 eV at +1, 0.01 eV at 0 and 0.02 eV at −1. With self-interaction taken out, the study in r²SCAN traps an electron 0.94 eV from the conduction-band bottom, at a charge of 0. Methods can differ by half an eV or more on such a carrier, even on one structure.", "At a charge of 0 the defect can capture a hole from the valence-band top, which frees 2.61 eV. The atoms then move, by 1.3 amu^½ Å in mass-weighted distance, and give 0.92 eV to phonons, so the emission peaks at 1.69 eV. Of that relaxation, 0.32 eV is the correction for the cell's size, mostly for the ions' polarisation beyond it. The motion and its forces are only those within the cell. By the forces that set off that motion, the phonons' mean energy is 70 meV, and so the Huang–Rhys factor is 13. That makes the band 0.60 eV wide at half its height in the cold, and 0.64 eV at 300 K. The two states' parabolas cross 0.77 eV up, which is the classical barrier to capture without light. Any error in HSE06's gap passes into these energies. Stiff modes rule the phonons' mean energy, so the Huang–Rhys factor is a lower bound. This hybrid's light, as it's calculated here, wasn't checked against measurement.", "No starting structure put a second electron into the first one's distortion, so a state with two may lie lower than any here, which would deepen its level or add one.", "The charge 0 is stable by only 0.07 eV, which is within this method's error, so it may not be stable at all. HSE06 often makes so wide a gap too narrow, by a few tenths of an eV or, in the widest, by over 2 eV, so levels may lie further from one edge or both than is given, and one just inside the true gap may be missed."], "on DD-RSH-CAM": ["Our DFT code then relaxed the perfect cell and four of the defect's structures in DD-RSH-CAM, on the same lattice. The perfect cell's atoms moved by up to 0.02 Å, which gained 0.06 eV, and the defect's structures were given the same moves beforehand. The valence-band top and the gap of 4.49 eV are DD-RSH-CAM's by our DFT code for the crystal's own cell, whose atoms were relaxed likewise, but on a k-mesh and with its symmetry kept. That widened the gap by 0.06 eV. DD-RSH-CAM's share of exact exchange falls from 100% at short range to 24% at long range, which is the inverse of the crystal's electronic permittivity, and is half way between at 0.3 Å.", "At each structure's end our DFT code searched for a lower electronic state, with the net spin free. The atoms were held in that search, so it can miss a state that is lower only once they have moved. For the states that count it found none more than 0.03 eV lower.", "With r²SCAN, VASP also relaxed the states that are stable or nearly so in a larger supercell, of 175 atoms whose images lie 12.8 Å apart, and corrected them likewise. That changed their energies by −0.09 eV at +1, −0.13 eV at 0 and −0.22 eV at −1. DD-RSH-CAM wasn't run in that cell, and its energies at those charges are given the same changes. Any other charge takes the change of the nearest one that was repeated without a trapped carrier. Where its own electron is spread and not trapped, that state takes the change of the one without it.", "As the Fermi level rises through the gap, the defect's charge goes from +1 to 0, then −1. (+1/0) lies 3.77 eV above the valence-band top and 0.72 eV below the conduction-band bottom. (0/−1) lies 3.91 eV above the valence-band top and 0.58 eV below the conduction-band bottom.", "Counting from the valence-band top, the study from r²SCAN's energies, in HSE06's gap of 3.0 eV, has (+1/0) at 2.09 eV. That puts (+1/0) 0.94 eV below HSE06's conduction-band bottom. That study's energy at a charge of 0 isn't plain r²SCAN's, whose self-interaction tends to spread a carrier. The trapped electron's energy is taken from its orbital, as calculated in the same structure without that carrier. Not all of that study's levels are settled.", "At a charge of +1, it has 5 O at 2.06 Å, where Ga had 5 O at 1.91 to 1.96 Å. At a charge of 0, with one unpaired electron and 53% of the atoms' spin on one Pb and two O, it has 5 O at 2.14 to 2.19 Å, where Ga had 5 O at 1.91 to 1.96 Å. At a charge of −1, it has 5 O at 2.25 to 2.39 Å, where Ga had 5 O at 1.91 to 1.96 Å.", "The defect's own relaxation in DD-RSH-CAM gained 0.05 eV at +1, 0.02 eV at 0 and 0.03 eV at −1. With self-interaction taken out, the study in r²SCAN traps an electron 0.94 eV from the conduction-band bottom, at a charge of 0. Methods can differ by half an eV or more on such a carrier, even on one structure.", "At a charge of 0 the defect can capture a hole from the valence-band top, which frees 3.77 eV. The atoms then move, by 1.3 amu^½ Å in mass-weighted distance, and give 1.00 eV to phonons, so the emission peaks at 2.77 eV. Of that relaxation, 0.33 eV is the correction for the cell's size, mostly for the ions' polarisation beyond it. The motion and its forces are only those within the cell. By the forces that set off that motion, the phonons' mean energy is 73 meV, and so the Huang–Rhys factor is 14. That makes the band 0.63 eV wide at half its height in the cold, and 0.67 eV at 300 K. The two states' parabolas cross 1.9 eV up, which is the classical barrier to capture without light. Any error in DD-RSH-CAM's gap passes into these energies. Stiff modes rule the phonons' mean energy, so the Huang–Rhys factor is a lower bound. This hybrid's light, as it's calculated here, wasn't checked against measurement.", "No starting structure put a second electron into the first one's distortion, so a state with two may lie lower than any here, which would deepen its level or add one.", "The charge 0 is stable by only 0.07 eV, which is within this method's error, so it may not be stable at all. In our tests on oxides of Zn, Cd or main-group metals, DD-RSH-CAM's gap was usually wider than the measured one, in nine of them by 0.7 eV on average. So this gap may be too wide, and levels may lie nearer one edge or both than is given."]}, "run_times": ["HSE06 single point, with a search for lower states, in our DFT code (63 atoms): 171 s on 8 vCPUs (AMD EPYC).", "HSE06 relaxation, with a search for lower states, in our DFT code (63 atoms): 124 s on 8 vCPUs (AMD EPYC).", "HSE06 band edges of the host in our DFT code (7 atoms): 11 s on 16 vCPUs (AMD EPYC).", "HSE06 relaxation of the host's own cell in our DFT code (7 atoms): 36 s on 8 vCPUs (AMD EPYC).", "HSE06 band edges of the host in our DFT code (7 atoms): 19 s on 8 vCPUs (AMD EPYC).", "HSE06 relaxation, with a search for lower states, in our DFT code, 4 runs (63 atoms): 19 to 46 s each on one H200.", "DD-RSH-CAM single point, with a search for lower states, in our DFT code (63 atoms): 296 s on 8 vCPUs (AMD EPYC).", "DD-RSH-CAM relaxation, with a search for lower states, in our DFT code (63 atoms): 214 s on 8 vCPUs (AMD EPYC).", "DD-RSH-CAM band edges of the host in our DFT code (7 atoms): 19 s on 16 vCPUs (AMD EPYC).", "DD-RSH-CAM relaxation of the host's own cell in our DFT code (7 atoms): 60 s on 8 vCPUs (AMD EPYC).", "DD-RSH-CAM band edges of the host in our DFT code (7 atoms): 63 s on 8 vCPUs (Intel Xeon).", "DD-RSH-CAM relaxation, with a search for lower states, in our DFT code, 4 runs (63 atoms): 20 to 47 s each on one H200.", "HSE06 single point, with a search for lower states, in our DFT code (63 atoms): 13 s on one H200.", "DD-RSH-CAM single point, with a search for lower states, in our DFT code (63 atoms): 15 s on one H200.", "HSE06 single point of a reference in our DFT code, 2 runs (1 to 4 atoms): 18 to 37 s each on 8 vCPUs (AMD EPYC).", "r²SCAN single point, with a search for lower states, in our DFT code, 3 runs (63 atoms): 30 to 34 s each on 8 vCPUs (AMD EPYC).", "r²SCAN single point of a reference in our DFT code, 2 runs (1 to 4 atoms): 4 s each on 8 vCPUs (AMD EPYC)."]}